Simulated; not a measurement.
{"formula": "Li2ZrTeO6", "space_group": "R3", "property": "spontaneous polarisation and its reversal", "method": {"name": "r²SCAN, by the Berry phase along a path from a relaxed non-polar structure, at 0 K", "program": "The DFT code, with our own scripts for that structure, the path, the branch and the barrier", "known_error": "In our tests on 22 ferroelectric phases, the polarisation at 0 K was typically 28% from the one measured at finite temperature and usually too high, by half or more in all five with barriers under 5 meV per atom. At worst it was 6.6 times the measured one in SrBi₂Ta₂O₉ and 3.5 times in Sn₂P₂S₆, or 1.9 and 2.3 times other published values, which we took up only after seeing those misses. No measurement tests the barrier or the field."}, "notes": ["The polarisation is the change from the reference, a non-polar structure halfway to the reversed crystal, on the one branch that the Berry phase follows over 6 points of a path from there to the crystal, which are interpolated and not relaxed. It is the charge that this route carries, and one that moves other atoms, or turns whole molecules, can give another size or the opposite sign.", "The reference was relaxed with its symmetry held, and is given with its own axes, origin and order of sites.", "The shifts of the crystal's sites run from the reference to the crystal, and are measured from the mean of the O atoms.", "The ideal field comes from the path's steepest slope of the energy against the polarisation, with the whole crystal turning over at once. Real crystals switch at far lower fields, by moving the walls between domains, if they don't break down first.", "Of three far references that were found, DFT was given only the two that a learned potential, PET-OMat, chose after relaxing each itself. No value here is the potential's.", "The values leave out spin–orbit coupling.", "The remaining notes are on the crystal's structure and ground state.", "The gap in r²SCAN is typically 20 to 30% too narrow, by our tests."], "caution": "Some of these results are doubtful; see the notes after them.", "structure": {"cell": {"a": 5.167, "c": 13.898}, "sites": [["Li", "3a", 0, 0, 0], ["Li", "3a", 0, 0, 0.5111], ["Zr", "3a", 0, 0, 0.7254], ["Te", "3a", 0, 0, 0.2211], ["O", "9b", 0.0359, 0.7083, 0.2951], ["O", "9b", 0.048, 0.3608, 0.8025]], "relaxed_in": "r²SCAN", "starting_structure": "a measured one from the Crystallography Open Database"}, "values": {"spontaneous_polarisation_μC_per_cm2": 32.1, "switching_barrier_upper_bound_meV_per_atom": 5.2, "polar_well_depth_upper_bound_meV_per_atom": 2.5, "ideal_switching_field_upper_bound_MV_per_cm": 8.5, "its_components_along_the_axes_μC_per_cm2": {"c": 32.1}, "quanta_between_branches_μC_per_cm2": {"c": 208}, "shifts_along_the_polarisation_Å": {"Li1": 0.98, "Li2": 0.14, "Zr": 0.14, "Te": 0.08, "O1": 0.04, "O2": -0.04}, "reference_band_gap_eV": 3.69, "reference_energy_above_the_crystal_meV_per_atom": 2.5, "reference_structure": {"space_group": "R-3", "cell": {"a": 5.151, "c": 14.135}, "sites": [["Li", "6c", 0, 0, 0.2142], ["Zr", "3a", 0, 0, 0], ["Te", "3b", 0, 0, 0.5], ["O", "18f", 0.0096, 0.3777, 0.2433]]}}, "ground_state": {"method": "r²SCAN", "program": "dft", "energy_above_hull_meV_per_atom": 0, "magnetic_order": "none"}, "notes_on_the_results": {"notes": ["The path has a hump, 48% of the way from the crystal to the reference. It may be far smaller or absent on a better path, and another route could be easier. Without the hump, the barrier would be the reference's own height.", "The path has a gap at every point that was calculated.", "The search went on to far references, which take a large shear, or a shift of over 1.2 Å for some atom or 0.56 Å as a root mean square. Their paths' values are printed only for comparison, since a real crystal may well not switch by so long a route.", "A far one, in space group R-3m, lies 153 meV per atom above the crystal. Its unrelaxed path's barrier is 153 meV per atom, and it carries 32.1 μC/cm².", "The remaining notes are on the crystal's structure and ground state.", "The crystal's relaxation moved far from the starting structure."]}, "run_times": {"this_property": ["r²SCAN relaxation, 2 runs (10 atoms): 11 s (98 k-points, 8 steps) and 14 s (108 k-points, 9 steps) on 4 vCPUs (AMD EPYC).", "r²SCAN relaxation, 3 runs (10 atoms): from 9 s (4×4×4 k-mesh, 3 steps) to 18 s (100 k-points, 14 steps) on 16 vCPUs (AMD EPYC), summing to 40 s.", "r²SCAN single point, 2 runs (10 atoms, 7×7×7 k-mesh): 7 s each on 4 vCPUs (AMD EPYC).", "r²SCAN single point with band energies, 5 runs (10 atoms): from 6 s (98 k-points, bands at 15 k-points) to 10 s (108 k-points, bands at 61 k-points) on 4 vCPUs (AMD EPYC), summing to 39 s.", "r²SCAN single point with Berry-phase polarisation, 15 runs (10 atoms, 5×5×5 k-mesh): 9 to 15 s each on 4 vCPUs (AMD EPYC), summing to 3.3 min.", "The learned potential PET-OMat, screening of polarisation-switching paths (10 atoms, 3 paths): 16 s on 4 vCPUs (AMD EPYC).", "Together these used 30 vCPU-minutes."]}}